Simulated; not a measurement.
{"formula": "Fe2TiAl", "space_group": "P4/mmm", "property": "magnetocrystalline anisotropy and orbital moments", "method": {"name": "r²SCAN with spin–orbit coupling, in the projected form, by second variation, summed by tetrahedra", "program": "dft", "known_error": "On 20 ferromagnetic metals in our tests, given their measured structures and orders, it had the measured easy direction for 16 and the anisotropy constant within a factor of two for 10, but another order can reverse its sign. r²SCAN has no unique form for spins that can tilt. On 60 random magnets with small cells, in the DFT code but with smearing, older PAW data and coarser k-meshes, the spin–orbit part in its multicollinear form, which we trust less, differed from the projected form's by a median of 21%, and had the other sign for 6. In the projected form, second variation came within 10% of self-consistent runs for 56 of the 58 of those that had both."}, "notes": ["These values belong to the calculated collinear order, which may well not be the real one, and another order would have others.", "The anisotropy is for 0 K, and includes the dipolar energy. We haven't tested the orbital moments against measurements.", "The remaining notes are on the crystal's structure and ground state.", "r²SCAN puts the magnetic metals Cr, Fe and Co too low in energy beside many of their compounds, so one that has been made can seem unstable, most of all where that element is among its competing phases.", "r²SCAN can give a metal moments that are too large, or that the real one lacks, and can choose the wrong order."], "caution": "The crystal's structure or ground state is in some doubt; see the notes after the results.", "structure": {"cell": {"a": 3.083, "c": 5.516}, "sites": [["Fe", "2g", 0, 0, 0.2631], ["Ti", "1c", 0.5, 0.5, 0], ["Al", "1d", 0.5, 0.5, 0.5]], "relaxed_in": "r²SCAN", "starting_structure": "a calculated one from the Open Quantum Materials Database"}, "values": {"anisotropy_constant_MJ_per_m3": -0.47, "anisotropy_energy_meV_per_magnetic_atom": -0.077, "easy_plane_at_right_angles_to": "c", "direction_is_clear_of_the_k_point_error": true, "field_that_turns_it_out_of_the_plane_T": 1.9, "spin_magnetisation_T": 0.61, "orbital_moments_μB": {"spins along c": {"Fe": 0.041, "Ti": -0.023, "Al": -0.002}, "spins along a": {"Fe": 0.059, "Ti": -0.018, "Al": -0.002}}}, "measured": ["Measured on Fe2TiAl (phase not stated): saturation moment per atom 0.0275 μB (4.2 K)."], "ground_state": {"method": "r²SCAN", "program": "dft", "energy_above_hull_meV_per_atom": 89, "magnetic_order": "ferrimagnetic"}, "notes_on_the_results": {"notes": ["Spin–orbit coupling is added to the collinear state by second variation. In r²SCAN the spin moments within atomic spheres are Fe 2.12, Ti −0.85, Al −0.09 μB. The magnetic atoms are taken to be those of Fe.", "The spins lie in the plane at right angles to c. Along c they cost 0.077 meV per magnetic atom more, so K = −0.47 MJ/m³, to within about 0.02 from the k-points and how they are summed.", "In meV per magnetic atom, the energy along a less that along c is made of −0.084 from spin–orbit coupling in second variation with smearing, +0.000 from removing the smearing and +0.007 from the dipolar fields between the atoms (without a sample's shape). Half the change in each element's spin–orbit energy is Fe −0.100, Ti +0.012, Al +0.003. That splits what two elements cause together equally between them, and would add up to the first part if second order were exact.", "Orbital moments are means over a site's atoms, projected on orthogonalised (Löwdin) atomic orbitals, in second variation, and positive where parallel to the atom's spin.", "As a magnet it has no easy axis, and so no magnetic hardness.", "The dipolar part is summed over the spin density of the run without spin–orbit coupling. It leaves out each atom's field on itself, taking an atom to be all the points that lie nearest to it. With touching spheres as the atoms, it would be +0.006 meV per magnetic atom, in place of +0.007.", "In its projected form, r²SCAN sees the spin density only along the direction that is being tested, so a tilt of the spins away from that direction has no exchange field.", "The finest k-mesh has 6,912 points. The directions' energies are summed on it by tetrahedra, which have no smearing but converge more slowly with the k-mesh. The density, the spin and orbital moments and the elements' shares have a Gaussian smearing of 0.1 eV. The PAW data and the cutoff, of 561 eV, are the defaults of the DFT code.", "The remaining notes are on the crystal's structure and ground state.", "Another structure of this formula, one from the Materials Project in space group Fm-3m, lies 46 meV per atom below the crystal."]}, "run_times": {"this_property": ["r²SCAN single point (4 atoms, 864 k-points, spin-polarised): 19 s on 4 vCPUs (Intel Xeon).", "NumPy and SciPy, dipolar sum over the spin density: 2 s on 4 vCPUs (Intel Xeon).", "r²SCAN single point with force-theorem magnetic anisotropy, continued from the converged state (4 atoms, 864 k-points, 6,912-point k-mesh for the non-self-consistent bands, spin-polarised): 2.1 min on 4 vCPUs (Intel Xeon).", "Together these used 9.9 vCPU-minutes."]}}